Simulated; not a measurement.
{"formula": "Nb3WSe2S6", "space_group": "Imm2", "property": "Bader charges", "method": {"name": "r²SCAN+rVV10, with Bader's analysis of the density", "program": "our DFT code", "known_error": "In our tests on over 100 crystals, our DFT code's and VASP's mean charges of an element differed by 0.01 e in the median, and by about 0.3 e at most, in perchlorates, where our DFT code's match a calculation with all the electrons."}, "notes": ["Sites are numbered by element in the order of the structure's list, and are given only where an element's atoms differ by 0.05 e or more.", "A Bader charge is not an oxidation state: in a salt it's usually smaller, and in an alloy it also counts how the atoms share the space.", "Our own script averages the atoms' charges, and gives any maximum of the density on a bond between two like atoms of a non-metal or metalloid to those atoms.", "Electrons between the atoms, as in an electride, count as an atom's unless the density has a maximum there.", "The values leave out spin–orbit coupling.", "The remaining notes are on the crystal's structure and ground state.", "r²SCAN+rVV10 can give a metal moments that are too large, or that the real one lacks, and can choose the wrong order."], "caution": "The crystal's structure or ground state is in some doubt; see the notes after the results.", "structure": {"cell": {"a": 3.333, "b": 24.725, "c": 5.774}, "sites": [["Nb", "2a", 0, 0, 0], ["Nb", "4d", 0, 0.2498, -0.0036], ["W", "2b", 0, 0.5, 0.9914], ["Se", "4d", 0, 0.1798, 0.3302], ["S", "4d", 0, 0.0609, 0.656], ["S", "4d", 0, 0.3122, 0.3293], ["S", "4d", 0, 0.4378, 0.6675]], "relaxed_in": "r²SCAN+rVV10", "starting_structure": "a calculated one, made by putting other elements into a structure from the Materials Project or the Crystallography Open Database and relaxing it with the learned potential PET-OMat"}, "values": {"mean_charges_e": {"Nb": 1.65, "W": 1.48, "Se": -0.68, "S": -0.84}, "charges_of_unlike_sites_e": {"Nb1": 1.73, "Nb2": 1.6, "S1": -0.8, "S2": -0.89, "S3": -0.84}, "mean_basin_volumes_Å3": {"Nb": 12.8, "W": 13.7, "Se": 24.9, "S": 22.7}}, "ground_state": {"method": "r²SCAN+rVV10", "program": "our DFT code", "energy_above_hull_meV_per_atom": 29, "magnetic_order": "ferromagnetic", "kind_of_order_is_decided_in_this_method": false}, "notes_on_the_results": {"notes": ["The remaining notes are on the crystal's structure and ground state.", "The magnetic order is undecided, since the lowest states are too close to rank with confidence."]}, "run_times": {"this_property": ["Our DFT code, r²SCAN+rVV10 single point with Bader charges (12 atoms, 800 k-points, spin-polarised): 2.6 min on 16 vCPUs (AMD EPYC)."]}}